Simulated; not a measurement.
{"molecule": "ZrH", "what": "The cross section and rate for the ionisation of zirconium monohydride by electrons, with its polarisability, in the gas", "formula": "HZr", "about": "Each species is calculated as one molecule in vacuum, in its lowest form found. Molecules are chosen to fill series, and some have never been made.", "series": ["The ions of MH, in the gas", "The ions of ZrX, in the gas", "The ions of ZrHₙ, in the gas", "The ions of ZrHFₙ, in the gas", "The ions of ZrHClₙ, in the gas"], "method": {"structure": "The lowest form found of the neutral, a quartet, from starts that the learned potential OrbMol-v2 proposed. It was relaxed in ωB97X-D3(BJ), in PySCF.", "cross_section": "The binary-encounter-Bethe (BEB) model of Kim and Rudd (Phys. Rev. A 50, 3954), a formula with no fitted constant, on the binding and kinetic energies of Hartree–Fock orbitals from PySCF 2.15.1. Those are in def2-TZVP. The level with the largest share (98%) of the orbital that ωB97X-D3(BJ)'s ion lacks is moved to ωB97M-V's vertical ionisation energy, as is any that lies above that, and the others keep Hartree–Fock's energies, which are often too deep. The rates depend strongly on those levels, so they're rougher than the peak. It's the total over all the ions that a collision gives, but leaves out excitation followed by autoionisation. Orbitals of like energies are listed together. Atoms beyond Ne have that basis uncontracted, and SBKJC core potentials, after Huo and Kim (Chem. Phys. Lett. 319, 576). Ionisation from those cores is left out.", "on_G₀W₀'s_levels": "The same sum, on ωB97X-D3(BJ)'s orbitals in that basis, with their binding energies from PySCF's G₀W₀ (density-fitted, by analytic continuation), and with no level moved. Each estimates a band of the photoelectron spectrum, without spin–orbit coupling, though beyond about 20 eV a real band often breaks up into satellites. Levels that DFT puts deeper than 40 eV only keep DFT's energies, and are marked so. A level's make-up is Löwdin's, in the free atoms' orbitals. Each spin has levels of its own, which only roughly stand for the ion's multiplets.", "dipole_and_polarisability": "ωB97M-V without its VV10 term, in PySCF, with all electrons in x2c-TZVPPall and diffuse functions. The polarisability is the electronic part alone, from the dipole in small static fields."}, "checks_against_measurements": ["On 1 measured peak cross section of a transition metal's compound, BEB on Hartree–Fock's levels is off by 0.30 Å² (2.0%), but that is too few to judge. BEB on G₀W₀'s levels is off by 9.7%.", "The rates, and the cross sections away from the peak, aren't checked.", "On 23 measured first photoelectron bands of transition metals' compounds (mostly closed shells), G₀W₀ is off by a mean of 0.25 eV (2.6%) and at most 0.7 eV, which passes the limit of 5% that was set beforehand. Their deeper levels aren't checked.", "On 16 measured polarisabilities (of hydrides, halides, three metallocenes and OsO4), ωB97M-V is off by a mean of 0.31 Å³ (3.6%), which passes the limit of 6% that was set beforehand, as do its trends. It had no case like this one, so this counts as unchecked."], "doubts": ["Some of these results are doubtful; see the notes after them."], "vertical_ionisation_energy_eV": {"ωB97M-V": 6.43, "PBE0-D3(BJ)": 6.67, "r²SCAN-D4": 6.81, "B2GP-PLYP-D3(BJ)": 6.52, "CCSD(T)": 6.56}, "Hartree–Fock_orbitals_[binding_eV,kinetic_eV,electrons]": [[6.4, 10.9, 1, "moved to the ionisation energy"], [8.0, 36.3, 2], [10.0, 15.0, 1], [10.3, 16.0, 1], [38.3, 41.4, 3], [41.3, 40.3, 3], [66.0, 27.7, 1], [68.2, 27.3, 1]], "BEB_cross_section_Å²": {"8 eV": 0.55, "10 eV": 1.58, "12 eV": 2.78, "15 eV": 4.23, "20 eV": 5.75, "30 eV": 7.01, "50 eV": 7.33, "70 eV": 7.02, "100 eV": 6.37, "200 eV": 4.65, "500 eV": 2.59, "1000 eV": 1.54}, "its_peak": {"eV": 46, "Å²": 7.34}, "BEB_rate_coefficient_for_Maxwellian_electrons_m³_per_s": {"kT = 2 eV": {"value": 1.8e-15, "with_the_methods'_highest_and_lowest_ionisation_energies": [1.4e-15, 1.8e-15]}, "kT = 3 eV": {"value": 7.6e-15, "with_the_methods'_highest_and_lowest_ionisation_energies": [6.7e-15, 7.6e-15]}, "kT = 5 eV": {"value": 2.8e-14, "with_the_methods'_highest_and_lowest_ionisation_energies": [2.6e-14, 2.8e-14]}, "kT = 10 eV": {"value": 8.8e-14, "with_the_methods'_highest_and_lowest_ionisation_energies": [8.3e-14, 8.8e-14]}}, "on_G₀W₀'s_levels": {"G₀W₀_levels_[binding_eV,kinetic_eV,electrons,make-up]": [[6.6, 13.6, 1, "74% Zr 5s, 20% Zr 4d"], [6.7, 35.7, 2, "97% Zr 4d"], [9.4, 15.9, 1, "66% H 1s"], [9.7, 17.1, 1, "62% H 1s, 21% Zr 4d"], [35.1, 41.1, 3, "100% Zr 4p"], [36.6, 40.6, 3, "100% Zr 4p"], [59.4, 27.7, 2, "99% Zr 4s", "DFT's"]], "BEB_cross_section_Å²": {"8 eV": 0.819, "10 eV": 2.06, "12 eV": 3.4, "15 eV": 4.95, "20 eV": 6.56, "30 eV": 7.87, "50 eV": 8.25, "70 eV": 7.91, "100 eV": 7.16, "200 eV": 5.21, "500 eV": 2.89, "1000 eV": 1.71}, "its_peak": {"eV": 46, "Å²": 8.27}, "BEB_rate_coefficient_for_Maxwellian_electrons_m³_per_s": {"kT = 2 eV": 2.2e-15, "kT = 3 eV": 9.3e-15, "kT = 5 eV": 3.3e-14, "kT = 10 eV": 1e-13}, "agreement": "Its first level, at 6.64 eV, is 3% above ωB97M-V's vertical ionisation energy. Its peak is 13% above that on Hartree–Fock's levels, and its rate at kT = 3 eV is 22% above theirs."}, "in_ωB97M-V": {"dipole_moment_D": 2.93, "mean_polarisability_Å³": 17.3}, "atoms_in_ωB97X-D3(BJ)_Å": "Zr 0.000 0.000 0.000; H -1.009 -1.559 -0.275", "notes_on_the_results": {"doubts": ["The doublet of ZrH lies too close to its quartet to be sure of its spin."]}, "run_times": ["ωB97X-D3(BJ) relaxations of a neutral species, with its vibrations, and its single points in four functionals and with spin–orbit coupling, and its ions at that structure, its Hartree–Fock orbitals and its dipole in small fields, in PySCF (2 atoms): 139 s on 4 vCPUs (AMD EPYC).", "ωB97X-D3(BJ) single points of a neutral and its cation, with the neutral's Hartree–Fock orbitals and G0W0 levels, in PySCF (2 atoms): 19 s on 4 vCPUs (Intel Xeon)."]}